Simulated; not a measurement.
{"formula": "Ce2In", "space_group": "P6_3/mmc", "property": "Bader charges", "method": {"name": "r²SCAN, with Bader's analysis of the density", "program": "our DFT code", "known_error": "In our tests on over 100 crystals, our DFT code's and VASP's mean charges of an element differed by 0.01 e in the median, and by about 0.3 e at most, in perchlorates, where our DFT code's match a calculation with all the electrons."}, "notes": ["Sites are numbered by element in the order of the structure's list, and are given only where an element's atoms differ by 0.05 e or more.", "A Bader charge is not an oxidation state: in a salt it's usually smaller, and in an alloy it also counts how the atoms share the space.", "Our own script averages the atoms' charges, and gives any maximum of the density on a bond between two like atoms of a non-metal or metalloid to those atoms.", "Electrons between the atoms, as in an electride, count as an atom's unless the density has a maximum there.", "The remaining notes are on the crystal's structure and ground state.", "r²SCAN leaves the 4f electron of trivalent Ce at the Fermi level, which can make an insulator a metal. A partly filled 4f shell has several states in r²SCAN, and a calculation can end in one that is up to 0.1 eV per atom above the lowest.", "r²SCAN can give a metal moments that are too large, or that the real one lacks, and can choose the wrong order."], "caution": "The crystal's structure or ground state is in some doubt; see the notes after the results.", "values": {"mean_charges_e": {"Ce": 0.85, "In": -1.7}, "charges_of_unlike_sites_e": {"Ce1": 0.72, "Ce2": 0.98}, "mean_basin_volumes_Å3": {"Ce": 26.8, "In": 37.5}}, "structure": {"cell": {"a": 5.582, "c": 6.751}, "sites": [["Ce", "2a", 0, 0, 0], ["Ce", "2c", "1/3", "2/3", 0.25], ["In", "2d", "1/3", "2/3", 0.75]], "relaxed_in": "r²SCAN", "starting_structure": "a calculated one from the Materials Project"}, "ground_state": {"method": "r²SCAN", "program": "our DFT code", "energy_above_hull_meV_per_atom": 0, "magnetic_order": "ferromagnetic", "kind_of_order_is_decided_in_this_method": false}, "notes_on_the_results": {"notes": ["The remaining notes are on the crystal's structure and ground state.", "The magnetic order is undecided, since an order that lay near or below parallel spins in rougher runs has no final run on this structure.", "A distortion to a lower symmetry strains the crystal by up to 0.4% and shifts atoms by up to 0.03 Å, which is averaged out in the structure that is given."]}, "run_times": {"this_property": ["Our DFT code, r²SCAN single point with Bader charges (24 atoms, 140 k-points, spin-polarised): 26 min on 32 vCPUs (AMD EPYC)."]}}